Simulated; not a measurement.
{"formula": "Cu2Si", "space_group": "P-62m", "property": "orbital make-up of the electronic states", "method": {"name": "r²SCAN, with Löwdin's projections of the states", "program": "our DFT code", "known_error": "In our tests on 61 crystals, our DFT code and VASP agreed within 0.05 eV on a centre and 1 point on a share nine times in ten, but another choice of orbitals often changes a share by 10 to 60% of itself, and typically moves a centre by 0.1 eV, or by 0.3 for an early metal's d and 0.7 for a metal's p."}, "notes": ["Our DFT code projects the states on free atoms' orbitals, made orthogonal by Löwdin's method, and our own script averages over energy, so counts and shares are approximate.", "A shell's centre is the mean energy of the middle 80% of its filled states, over all its element's atoms, and its marks are the means around their 10% and 90% points. Its count includes its share of the bonds, so a formally empty shell has one too.", "Energies are from the Fermi level, and states are counted down to −12 eV, or −17 for Si 3p. A shell may have gaps between its marks, so its centre is a mean and needn't be a level. Weight in a distant band can pull a mark far out, and the centre too.", "Densities of states are of both spins, and are converged to about 5%, except beside narrow peaks and in dips. Those at the Fermi level are averaged over about 0.1 eV, so beside a steep edge they take in its tail.", "The rest of the states lies in shells that aren't named, such as most elements' outer s, or in no orbital, as between the atoms. Most metals' empty p shells aren't projected on, so their neighbours' counts and shares take in part of that weight."], "structure": {"cell": {"a": 6.891, "c": 2.636}, "sites": [["Cu", "3f", 0.3697, 0, 0], ["Cu", "3g", 0.7018, 0, 0.5], ["Si", "1a", 0, 0, 0], ["Si", "2d", "1/3", "2/3", 0.5]], "relaxed_in": "r²SCAN", "starting_structure": "a calculated one from the Alexandria database"}, "values": {"filled_shells": {"Cu 3d": {"electrons_per_atom": 9.7, "centre_eV": -4.1, "lower_mark_eV": -5.6, "upper_mark_eV": -2.8}, "Si 3p": {"electrons_per_atom": 3.4, "centre_eV": -4.97, "lower_mark_eV": -8.9, "upper_mark_eV": -1.0}}, "states_at_the_fermi_level_per_eV_per_atom": 0.22, "mean_states_per_eV_per_atom_in_ranges_from_the_fermi_level": {"−1.5 to 0 eV": 0.28, "−0.3 to 0 eV": 0.22, "0 to 0.3 eV": 0.26, "0 to 1.5 eV": 0.31}, "shares_at_the_fermi_level_percent": {"Si 3p": 43, "Cu 3d": 26, "the rest": 30}, "states_at_the_fermi_level_per_eV_per_atom_of_its_element": {"Cu 3d": 0.087, "Si 3p": 0.29}}, "ground_state": {"method": "r²SCAN", "program": "our DFT code", "energy_above_hull_meV_per_atom": 96, "magnetic_order": "none"}, "notes_on_the_results": {"notes": ["Within 1.5 eV of the Fermi level the density of states, per eV and atom and averaged over about 0.1 eV, is highest (0.44) at +1.00 eV. Within 1.5 eV of the Fermi level it is lowest (0.20) at −0.05 eV."]}, "run_times": {"this_property": ["Our DFT code, r²SCAN single point with density of states (9 atoms, 468 k-points, 3,025-point k-mesh for the density of states): 69 s on 4 vCPUs (AMD EPYC)."]}}